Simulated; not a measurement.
{"formula": "Ba2Nd2Fe4O11", "space_group": "Cmmm", "property": "orbital make-up of the electronic states", "method": {"name": "r²SCAN+U (U = 2.5 eV on Fe), with Löwdin's projections of the states", "program": "our DFT code", "known_error": "In our tests on eleven compounds of Cr to Ni, VASP's U, which acts on other orbitals than our DFT code's, gave the d states 1 to 9 points more of the valence edge, in one made the lowest empty state another band's, and moved the d states' centre up by up to 0.4 eV and the anion's p down by up to 0.6 in the five where those were compared, while another choice of orbitals often changes a share by 10 to 60% of itself."}, "notes": ["Our DFT code projects the states on free atoms' orbitals, made orthogonal by Löwdin's method, and our own script averages over energy, so counts and shares are approximate.", "A shell's centre is the mean energy of the middle 80% of its filled states, over all its element's atoms, and its marks are the means around their 10% and 90% points. Its count includes its share of the bonds, so a formally empty shell has one too.", "What a shell has below the lowest energy that is counted, as in the 2s bands of N, O and F, is left out, so its count can be short.", "Energies are from the valence-band top, and states are counted down to −12 eV, or −17 for Ba 5p. A shell may have gaps between its marks, so its centre is a mean and needn't be a level. Weight in a distant band can pull a mark far out, and the centre too.", "The U lowers the filled states of the shell that it acts on and raises the empty ones, so these figures depend on its size.", "The shares of the highest filled and the lowest empty state are means over any states that are degenerate with them. Those within 0.3 eV can differ, since a flatter band nearby can outweigh that state.", "The rest of the states lies in shells that aren't named, such as most elements' outer s, or in no orbital, as between the atoms. Most metals' empty p shells aren't projected on, so their neighbours' counts and shares take in part of that weight.", "The empty d shell of Ba is projected on for the shares, and not for the counts.", "The d shells of Ba and Nd are wide enough to take in part of the neighbours' states, so their weight in the filled states can be too high.", "These states are calculated without spin–orbit coupling, which would split Ba 5p.", "The remaining notes are on the crystal's structure and ground state.", "Nd is calculated as trivalent, with its 4f electrons held in the core, so their moment and levels are left out. Its PAW file is pslibrary's, regenerated with an added f projector that was set by agreement with VASP.", "In our tests on oxides, the gap in r²SCAN with a U missed measured ones by 0.5 eV on average, and was about as often too wide as too narrow.", "r²SCAN+U can choose the wrong magnetic order, or give one to a crystal that really has none."], "values": {"filled_shells": {"Ba 5p": {"electrons_per_atom": 5.9, "centre_eV": -11.3, "lower_mark_eV": -11.6, "upper_mark_eV": -10.1}, "Nd 5d": {"electrons_per_atom": 1.2, "centre_eV": -2.98, "lower_mark_eV": -5.4, "upper_mark_eV": -1.4}, "Fe 3d": {"electrons_per_atom": 5.7, "centre_eV": -5.48, "lower_mark_eV": -6.6, "upper_mark_eV": -1.6}, "O 2p": {"electrons_per_atom": 5.2, "centre_eV": -2.55, "lower_mark_eV": -5.4, "upper_mark_eV": -0.9}}, "shares_within_0.3_eV_of_the_valence_band_top_percent": {"O 2p": 73, "Fe 3d": 22, "Nd 5d": 1, "the rest": 4}, "shares_within_0.3_eV_of_the_conduction_band_bottom_percent": {"Fe 3d": 75, "O 2p": 13, "Nd 5d": 4, "Ba 5d": 1, "the rest": 7}, "shares_of_the_highest_filled_state_percent": {"O 2p": 74, "Fe 3d": 22, "Nd 5d": 1, "the rest": 3}, "shares_of_the_lowest_empty_state_percent": {"Fe 3d": 63, "O 2p": 14, "Nd 5d": 12, "the rest": 11}}, "structure": {"cell": {"a": 7.988, "b": 15.589, "c": 3.906}, "sites": [["Ba", "4e", 0.25, 0.25, 0], ["Nd", "4g", 0.27, 0, 0], ["Fe", "4j", 0, 0.125, 0.5], ["Fe", "4j", 0, 0.3761, 0.5], ["O", "2c", 0.5, 0, 0.5], ["O", "4i", 0, 0.0922, 0], ["O", "4i", 0, 0.3817, 0], ["O", "4j", 0, 0.2473, 0.5], ["O", "8q", 0.2411, 0.1055, 0.5]], "relaxed_in": "r²SCAN+U (U = 2.5 eV on Fe)", "starting_structure": "a calculated one from the Materials Project"}, "ground_state": {"method": "r²SCAN+U", "program": "our DFT code", "energy_above_hull_meV_per_atom": 2, "magnetic_order_without_4f_moments": "antiferromagnetic"}, "notes_on_the_results": {"notes": ["The highest energy at which Ba 5p holds most of the states is −10.96 eV, and the next band begins 3.80 eV above that."]}, "run_times": {"this_property": ["Our DFT code, r²SCAN+U single point with density of states, 2 runs (38 atoms, 4×4×4 k-mesh, 8×8×8 k-mesh for the density of states, spin-polarised): 2.5 to 2.7 min each on 16 vCPUs (AMD EPYC).", "Of these, the runs added for the analysis of the shells (methods run: r²SCAN+U) used 41 vCPU-minutes.", "Of these, the runs added for the analysis of the band edges (methods run: r²SCAN+U) used 43 vCPU-minutes.", "A calculation may also rest on runs that weren't added for it."]}}